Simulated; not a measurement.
{"formula": "AgIn2AsS2", "space_group": "I-4m2", "property": "quasiparticle band gap", "method": {"name": "G₀W₀ from HSE06 with the DFT code's correction for the incomplete basis, without phonons or spin–orbit coupling, but for the values that name the coupling", "program": "The DFT code, with the basis correction from", "known_error": "In our tests on 27 compounds of Ag, G₀W₀ from HSE06 with the basis correction and the self-energy's diagonal alone missed 14 measured band gaps by 0.3 eV on average (by 11% in the median) and by 0.8 at worst, and was too wide in 13 and too narrow in 1. It lay from 0.01 eV above to 1.25 eV above the 13 measured optical gaps, which excitons can lower, and differed from them by 20% in the median. Spin–orbit coupling was included in 1 of those tests."}, "notes": ["For the gap with spin–orbit coupling, each band edge is moved as the coupling moves it in r²SCAN."], "values": {"band_gap_eV": 1.15, "gap_type": "direct", "valence_top_at": "Γ", "conduction_bottom_at": "Γ", "least_direct_gap_eV": 1.15, "numerical_error_eV": 0.25, "quasiparticle_weight_at_valence_top": 0.77, "quasiparticle_weight_at_conduction_bottom": 0.8, "gap_between_the_same_states_in_HSE06_eV": 0.8, "gap_between_the_same_states_with_bare_exchange_eV": 6.1, "band_gap_with_spin_orbit_eV": 1.13, "least_direct_gap_with_spin_orbit_eV": 1.13}, "structure": {"cell": {"a": 4.153, "c": 17.762}, "sites": [["Ag", "2a", 0, 0, 0], ["In", "4e", 0, 0, 0.3378], ["As", "2c", 0, 0.5, 0.25], ["S", "4f", 0, 0.5, 0.5826]], "relaxed_in": "r²SCAN+rVV10", "starting_structure": "a calculated one, made by putting other elements into a structure from the Materials Project or the Crystallography Open Database and relaxing it with the learned potential PET-OMat"}, "ground_state": {"method": "r²SCAN+rVV10", "program": "dft", "energy_above_hull_meV_per_atom": 54, "band_gap_eV": 0.24, "magnetic_order": "none"}, "notes_on_the_results": {"notes": ["On 147 k-points, with the screening and the empty bands cut off at 100 eV, G₀W₀'s gap is an unconverged 0.90 eV between the final edge states. Extrapolating the mesh, from 72 and 147 points, changes that by +0.03 eV. The DFT code's own correction for the incomplete basis, taken from two further runs on that finer mesh, one without it and one with it and with the program's own choice of bands and screening cutoff, changes it by +0.21 eV. The numerical error is about ±0.25 eV, mostly from the basis. The basis's share of that error isn't measured for this crystal, but is taken as 40% of the correction, and at least 0.25 eV.", "The compact d levels of Ag converge very slowly with the basis in GW, so where they form a band edge, the gap rests on the DFT code's correction for that basis, and may be off by a few tenths of an eV.", "Spin–orbit coupling changes r²SCAN's gap by under 0.02 eV.", "With the coupling, r²SCAN's least direct gap is 0.26 eV. Its bands are taken not to be inverted, since the states on the gap's two sides don't exchange their weights on the elements.", "As is usual, this G₀W₀ takes only the self-energy's diagonal, and linearises the quasiparticle equation. The weights Z are from the runs without the basis correction.", "The DFT code gives the quasiparticle levels and their correction for the basis, and our own scripts extrapolate them in k-points and interpolate them onto a denser mesh of k-points."]}, "run_times": {"this_property": ["G₀W₀@HSE06 quasiparticle energies with their ground state, 2 runs (6 atoms, 384 bands, 100 eV screening cutoff): 31 s (72 k-points) and 53 s (147 k-points) on 16 vCPUs (AMD EPYC).", "r²SCAN+rVV10 single point with band energies (6 atoms, 144 k-points, bands at 29 k-points): 7 s on 4 vCPUs (AMD EPYC 9R45).", "G₀W₀@HSE06 quasiparticle energies without the basis correction, with their ground state (6 atoms, 147 k-points, 384 bands, 100 eV screening cutoff): 7.8 min on 4 vCPUs (Intel Xeon).", "G₀W₀@HSE06 quasiparticle energies with the basis correction, with their ground state (6 atoms, 147 k-points, 235 bands, 100 eV screening cutoff): 7.0 min on 4 vCPUs (Intel Xeon).", "r²SCAN single point, 2 runs (6 atoms): 6 s (64 k-points) and 10 s (243 k-points) on 4 vCPUs (Intel Xeon).", "r²SCAN single point with band energies, 4 runs (6 atoms): from 9 s (144 k-points, bands at 3 k-points) to 32 s (144 k-points, bands at 87 k-points) on 4 vCPUs, summing to 70 s.", "r²SCAN+SOC single point with band energies, 2 runs (6 atoms, 100 k-points): 14 s (with a search for the band edges over many further k-points) and 17 s (bands at 8 k-points) on 4 vCPUs.", "Together these used 90 vCPU-minutes."]}}